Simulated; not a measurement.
{"formula": "Li6H4O", "space_group": "Cmcm", "property": "orbital make-up of the electronic states", "method": {"name": "r²SCAN, with Löwdin's projections of the states", "program": "our DFT code", "known_error": "In our tests on 61 crystals, our DFT code and VASP agreed within 0.05 eV on a centre and 1 point on a share nine times in ten, but another choice of orbitals often changes a share by 10 to 60% of itself, and typically moves a centre by 0.1 eV, or by 0.3 for an early metal's d and 0.7 for a metal's p."}, "notes": ["Our DFT code projects the states on free atoms' orbitals, made orthogonal by Löwdin's method, and our own script averages over energy, so counts and shares are approximate.", "A shell's centre is the mean energy of the middle 80% of its filled states, over all its element's atoms, and its marks are the means around their 10% and 90% points. Its count includes its share of the bonds, so a formally empty shell has one too.", "What a shell has below the lowest energy that is counted, as in the 2s bands of N, O and F, is left out, so its count can be short.", "Energies are from the valence-band top, and states are counted down to −12 eV. A shell may have gaps between its marks, so its centre is a mean and needn't be a level. Weight in a distant band can pull a mark far out, and the centre too.", "The shares of the highest filled and the lowest empty state are means over any states that are degenerate with them. Those within 0.3 eV can differ, since a flatter band nearby can outweigh that state.", "The remaining notes are on the crystal's structure and ground state.", "The gap in r²SCAN is typically 20 to 30% too narrow, by our tests."], "caution": "Some of these results are doubtful; see the notes after them.", "structure": {"cell": {"a": 2.818, "b": 9.38, "c": 13.67}, "sites": [["Li", "4a", 0, 0, 0], ["Li", "4c", 0, 0.2062, 0.25], ["Li", "8f", 0, 0.2739, 0.5909], ["Li", "8f", 0, 0.4337, 0.1704], ["O", "4c", 0, 0.8365, 0.25], ["H", "8f", 0, 0.0944, 0.132], ["H", "8f", 0, 0.3622, 0.0429]], "relaxed_in": "r²SCAN", "starting_structure": "a calculated one from the Alexandria database"}, "values": {"filled_shells": {"O 2p": {"electrons_per_atom": 5.5, "centre_eV": -1.32, "lower_mark_eV": -2.6, "upper_mark_eV": -0.3}, "H 1s": {"electrons_per_atom": 1.6, "centre_eV": -2.04, "lower_mark_eV": -3.8, "upper_mark_eV": -0.5}}, "shares_within_0.3_eV_of_the_valence_band_top_percent": {"O 2p": 61, "H 1s": 35, "the rest": 3}, "shares_within_0.3_eV_of_the_conduction_band_bottom_percent": {"O 2p": 3, "H 1s": 2, "the rest": 96}, "shares_of_the_highest_filled_state_percent": {"O 2p": 98, "the rest": 2}, "shares_of_the_lowest_empty_state_percent": {"O 2p": 7, "the rest": 93}}, "ground_state": {"method": "r²SCAN", "program": "our DFT code", "energy_above_hull_meV_per_atom": 55, "magnetic_order": "none"}, "notes_on_the_results": {"notes": ["The rest of the states lies in shells that aren't named, such as most elements' outer s, or in no orbital, as between the atoms. At the conduction-band bottom it is so large that the named shells are a poor description. Most metals' empty p shells aren't projected on, so their neighbours' counts and shares take in part of that weight."]}, "run_times": {"this_property": ["Our DFT code, r²SCAN single point with density of states (22 atoms, 243 k-points, 1,764-point k-mesh for the density of states): 31 s on 16 vCPUs (Intel Xeon)."]}}